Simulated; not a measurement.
{"formula": "Ga4B6O15", "space_group": "R3", "property": "relaxed structure and formation energy", "method": {"name": "r²SCAN", "program": "dft", "known_error": "On oxides and halides in our tests, it missed measured formation enthalpies by 0.07 eV per atom and volumes by 1% on average. Its competing phases and elements may have used one too. Put on one zero, their energies agreed within 0.13 meV per atom in nine of ten, but about one magnetic run in fifty ended in another state."}, "notes": ["A learned potential took the relaxation's first steps, and DFT finished it. No distortion of lower symmetry was looked for, except any that an order of spins or orbitals brings, so the crystal may be unstable against one.", "The hull is built from a list of measured and predicted phases of these elements, in the same method. Most of those were relaxed by a learned potential and then loosely by DFT, which in a few left the potential's cell as it was.", "A label such as Ga1 counts that element's sites, in the structure's order.", "The formation energy is relative to α-Ga, α-rhombohedral B and O₂ molecules.", "Our list of phases has no other structure of this formula, so none was compared.", "The gap in r²SCAN is typically 20 to 30% too narrow, by our tests."], "values": {"formation_energy_eV_per_atom": -2.354, "energy_above_hull_meV_per_atom": 29, "cohesive_energy_eV_per_atom": 6.0, "band_gap_eV": 5.41, "gap_is_direct": false, "least_direct_gap_eV": 5.67, "density_g_per_cm3": 3.64, "volume_Å3_per_atom": 10.66, "magnetic_order": "none", "dimensions_of_bonding": 3, "is_polar": true, "nearest_neighbours_Å": {"B–O": 1.35, "Ga–O": 1.91}, "neighbours": {"Ga1 and Ga2": "6 O at 1.91 to 2.02 Å [GaO₆ octahedron, angles 82 to 101°]", "B1 and B2": "3 O at 1.35 to 1.39 Å", "O1, O2, O3 and O5": "1 B at 1.35 to 1.38 Å and 2 Ga at 1.91 to 2.02 Å", "O4": "2 B at 1.39 Å (125° apart)"}, "shortest_distances_of_other_pairs_Å": {"Ga–Ga": 2.91}, "lowest_mixture_of_other_formulas": [{"formula": "GaBO3", "space_group": "R-3c", "share_of_atoms": 0.8, "formation_energy_eV_per_atom": -2.343, "structure_is_from": "the Materials Project"}, {"formula": "B2O3", "space_group": "P3_121", "share_of_atoms": 0.2, "formation_energy_eV_per_atom": -2.544, "structure_is_from": "the Materials Project"}], "energy_above_that_mixture_meV_per_atom": 29}, "structure": {"cell": {"a": 11.854, "c": 6.572}, "sites": [["Ga", "3a", 0, 0, 0], ["Ga", "9b", 0.0283, 0.7707, 0.0593], ["B", "9b", 0.1832, 0.0448, 0.3174], ["B", "9b", 0.1953, 0.725, 0.3241], ["O", "9b", 0.0538, 0.1528, 0.1888], ["O", "9b", 0.0717, 0.6842, 0.2629], ["O", "9b", 0.1542, 0.1201, 0.8558], ["O", "9b", 0.1614, 0.0337, 0.5264], ["O", "9b", 0.1779, 0.7968, 0.9006]], "relaxed_in": "r²SCAN", "before_relaxation": {"source": "a guess, made by putting other elements into another crystal's structure, and relaxing or resizing it with learned potentials", "space_group": "R3", "cell": {"a": 11.922, "c": 6.539}, "sites": [["Ga", "3a", 0, 0, 0], ["Ga", "9b", 0.0295, 0.7717, 0.0576], ["B", "9b", 0.1835, 0.0458, 0.3152], ["B", "9b", 0.1943, 0.7243, 0.3228], ["O", "9b", 0.053, 0.1525, 0.187], ["O", "9b", 0.0716, 0.6853, 0.2624], ["O", "9b", 0.1528, 0.1212, 0.8543], ["O", "9b", 0.1625, 0.0349, 0.5253], ["O", "9b", 0.1777, 0.7959, 0.8973]]}}, "notes_on_the_results": {"notes": ["Through its 6 O, each Ga shares edges with 3 Ga, and corners with 6 B. Through its 3 O, each B shares corners with 4 Ga and 1 B (B–O–B 125°).", "The relaxed crystal is itself among the listed phases, one built by analogy with a form of Al₄B₆O₁₅.", "No moments survive from a start with parallel spins.", "The band gap is indirect, from a point near k = (0, 1, 0.02) to Γ. The least direct gap lies at Γ. Here k is in the reciprocal axes of the conventional cell."]}, "run_times": {"relaxation_and_ground_state": ["The learned potential PET-MAD, first guess at the structure, which DFT may not use (25 atoms): 17 s on 4 vCPUs (Intel Xeon).", "r²SCAN single point (25 atoms, 32 k-points, spin-polarised): 20 s on 4 vCPUs (AMD EPYC).", "r²SCAN single point (25 atoms, 175 k-points): 10 s on 16 vCPUs (AMD EPYC).", "r²SCAN relaxation (25 atoms, 32 k-points, 6 steps): 7 s on 16 vCPUs (AMD EPYC).", "r²SCAN single point with band energies (25 atoms, 32 k-points, bands at 45 k-points): 11 s on 16 vCPUs (AMD EPYC).", "r²SCAN single point with band energies (25 atoms, 32 k-points, bands at 10 k-points): 16 s on 4 vCPUs (AMD EPYC).", "Together these used 11 vCPU-minutes."]}}